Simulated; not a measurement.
{"material": "Hf(0001) on ThO₂(111) (fluorite structure)", "family": "metal films on oxides and halides", "design": {"metal": "Hf(0001)", "substrate": "ThO2(111)"}, "interface": "Hf(0001) on ThO₂(111) (fluorite structure)", "metal_structure": "hcp", "model": "A clean film on a clean face, at 0 K. It is strained to a common cell with at least six of its atoms to a layer, and never to a smaller one or a multiple of that, even where the two lattices match, so it usually meets the face at many different sites. The work of adhesion is the work to part them, or twice the metal's surface energy if that is less. The contact angle follows from it by the Young–Dupré equation.", "method": "r²SCAN+rVV10 with PAW at 450 eV, in the DFT code. The learned potential PET-MAD searched for the face's reconstruction and the film's placing, and DFT relaxed the lowest that it found, with the ceramic's lower half held and the film's outer layers rigid. There is no dipole correction. Each material's crystal and surface energy, and an insulator's band edges, were calculated once beforehand, and aren't among this design's timed runs.", "check_against_measurements": {"summary": "The work of adhesion was compared with published wetting, mostly read at second hand (Harding 1970, Ogino 1973, Li 1992, Gladkikh 2015, and others). Nearly all is of liquid drops, whose works were divided by 0.78, the median ratio of the liquids' measured tensions to the calculated surface energies. On 46 pairs, changes were 0.73 J/m² off, against 0.84 for predicting none, but changes of substrate alone were no better than predicting none, and Fe, Co and Ni on silica came out about 1 J/m² too low. So the least change is supported only for a change of metal. A single contact angle, fitted to all pairs, does better, at 0.60. Pairs that reacted in the laboratory were left out, though some are allowed here, such as Ti on MgO. The angle was not scored, and the height and the barrier are unchecked. Three pairs that were found later, on Y₂O₃ and BaTiO₃, were missed by 0.4 to 0.6 J/m², and leave those figures nearly as they are. Only 16 of the listed crystals were compared, so the rest are unchecked, as are films of Sb, Bi and compounds.", "properties": {"work of adhesion": {"bar": "missed, with an error in a change of 0.73 J/m² where at most 0.45 was allowed, and 73% of signs right where 80% were needed", "least_change_taken_as_resolved": "0.8 J/m²"}}, "failed": {"a work of adhesion's change between two substrates": "an error in a change of 0.68 J/m², against a bar of 0.45 and 0.60 for predicting no change"}}, "known_limit": "The work to part is the strained film's, while the metal's surface energy is the unstrained one. The contact angle, the cap on the work of adhesion and any interface energy therefore mix the two, and may be biased where the strain changes the film's area by over 5%, as it does in this cell. The size of that bias wasn't calculated.", "work_of_adhesion_J_per_m2": 1.56, "work_to_part_J_per_m2": 1.56, "work_to_part_before_sides_relax_J_per_m2": 3.11, "work_to_part_by_PET_MAD_J_per_m2": 1.4, "given_back_as_sides_relax_J_per_m2": {"film": 0.32, "ceramic": 1.23}, "contact_angle_degrees": 106, "metal_surface_energy_J_per_m2": 2.17, "ceramic_surface_energy_mean_of_both_faces_J_per_m2": 1.17, "first_layer_above_highest_ceramic_atom_angstrom": 1.37, "first_layer_to_nearest_ceramic_atom": {"Hf–O": {"least_angstrom": 2.2, "mean_angstrom": 2.38, "film_atoms": 13, "film_atoms_near_the_least": 12, "near_means_within_angstrom": 0.35}, "Hf–Th": {"least_angstrom": 3.26, "mean_angstrom": 3.42, "film_atoms": 13, "film_atoms_near_the_least": 13, "near_means_within_angstrom": 0.35}}, "in_the_top_angstrom_of_a_cell_of_the_bare_face": "1 O and 1 Th", "area_angstrom2": 121.6, "film_principal_strains": [0.0318, 0.0318], "angle_as_laid_between_film_shortest_in_plane_bond_and_face_shortest_repeat_degrees": 13.9, "k_mesh": [3, 3, 1], "electron_barrier_with_HSE06_edges_eV": 1.36, "ceramic_HSE06_gap_on_its_mesh_eV": 6.26, "barrier_range_over_the_middle_atoms_eV": 0.31, "barrier_definition": "The bulk's HSE06 conduction edge, lined up on the electrostatic potential at the slab's middle atoms, less the slab's r²SCAN+rVV10 Fermi level. The range is the span of those atoms' line-ups. That span is between single sites of a thin, relaxed slab, and isn't the mean's error. In 173 test designs the innermost atoms alone moved the mean by at most about 0.25 eV.", "bulk_HSE06_and_r2SCAN_edges_seconds_on_16_CPUs": 8, "structure_relaxed_by_PET_MAD": {"cell_angstrom": [[5.926, 10.264, 0.0], [-11.852, 0.0, 0.0], [0.0, 0.0, 28.777]], "elements": ["O", "O", "O", "O", "O", "O", "O", "O", "O", "Th", "Th", "Th", "Th", "Th", "Th", "Th", "Th", "Th", "O", "O", "O", "O", "O", "O", "O", "O", "O", "O", "O", "O", "O", "O", "O", "O", "O", "O", "Th", "Th", "Th", "Th", "Th", "Th", "Th", "Th", "Th", "O", "O", "O", "O", "O", "O", "O", "O", "O", "O", "O", "O", "O", "O", "O", "O", "O", "O", "Th", "Th", "Th", "Th", "Th", "Th", "Th", "Th", "Th", "O", "O", "O", "O", "O", "O", "O", "O", "O", "Hf", "Hf", "Hf", "Hf", "Hf", "Hf", "Hf", "Hf", "Hf", "Hf", "Hf", "Hf", "Hf", "Hf", "Hf", "Hf", "Hf", "Hf", "Hf", "Hf", "Hf", "Hf", "Hf", "Hf", "Hf", "Hf", "Hf", "Hf", "Hf", "Hf", "Hf", "Hf", "Hf", "Hf", "Hf", "Hf", "Hf", "Hf", "Hf", "Hf", "Hf", "Hf", "Hf", "Hf", "Hf", "Hf", "Hf", "Hf", "Hf", "Hf", "Hf", "Hf"], "positions_angstrom": [[-3.952, 2.282, 5.5], [-1.977, 5.703, 5.5], [-0.001, 9.124, 5.5], [-0.001, 2.282, 5.5], [1.974, 5.703, 5.5], [3.949, 9.124, 5.5], [-7.902, 2.282, 5.5], [-5.927, 5.703, 5.5], [-3.952, 9.124, 5.5], [-5.928, 1.142, 6.263], [-3.953, 4.563, 6.263], [-1.977, 7.984, 6.263], [-1.977, 1.142, 6.263], [-0.002, 4.563, 6.263], [1.973, 7.984, 6.263], [-9.878, 1.142, 6.263], [-7.903, 4.563, 6.263], [-5.928, 7.984, 6.263], [-7.902, -0.0, 7.082], [-5.927, 3.421, 7.082], [-3.952, 6.842, 7.082], [-3.952, -0.0, 7.082], [-1.977, 3.421, 7.082], [-0.001, 6.842, 7.082], [-0.001, -0.0, 7.082], [1.974, 3.421, 7.082], [3.949, 6.842, 7.082], [-5.926, 1.14, 8.637], [-3.951, 4.561, 8.637], [-1.975, 7.982, 8.637], [-1.975, 1.14, 8.637], [-0.0, 4.561, 8.637], [1.975, 7.982, 8.637], [-9.876, 1.14, 8.637], [-7.901, 4.561, 8.637], [-5.926, 7.982, 8.637], [-7.901, 0.0, 9.46], [-5.926, 3.421, 9.46], [-3.95, 6.842, 9.46], [-3.95, 0.0, 9.46], [-1.975, 3.421, 9.46], [-0.0, 6.842, 9.46], [0.0, 0.0, 9.46], [1.975, 3.421, 9.46], [3.95, 6.842, 9.46], [-3.953, 2.282, 10.269], [-1.985, 5.724, 10.302], [-0.005, 9.133, 10.323], [-0.008, 2.275, 10.322], [1.972, 5.703, 10.464], [3.971, 9.118, 10.302], [-7.92, 2.265, 10.302], [-5.919, 5.699, 10.326], [-3.953, 9.124, 10.313], [-7.967, -0.038, 12.021], [-5.966, 3.391, 11.876], [-3.954, 6.915, 12.02], [-3.91, -0.014, 11.875], [-1.985, 3.466, 11.876], [-0.112, 6.922, 12.068], [-11.794, -0.034, 12.019], [-9.896, 3.287, 12.065], [-7.783, 6.896, 12.062], [-3.955, 2.281, 12.656], [-2.036, 5.655, 12.673], [0.083, 9.154, 12.737], [-0.073, 2.344, 12.736], [1.967, 5.705, 12.949], [3.934, 9.193, 12.671], [-7.841, 2.258, 12.673], [-5.954, 5.611, 12.739], [-3.958, 9.123, 12.722], [-5.837, 1.108, 13.468], [-4.031, 4.5, 13.465], [-2.219, 8.528, 14.462], [-1.999, 1.235, 13.466], [-0.172, 4.578, 13.519], [2.07, 8.116, 13.515], [-10.238, 0.669, 14.463], [-7.838, 4.404, 13.521], [-5.35, 7.91, 14.456], [-9.4, 8.687, 15.589], [-5.75, 9.684, 15.737], [-8.105, 11.827, 15.571], [-0.473, 7.962, 15.866], [-2.574, 10.388, 15.737], [-4.703, 12.715, 15.868], [5.062, 14.897, 15.591], [0.467, 11.35, 15.577], [-1.617, 14.05, 15.591], [-3.958, 15.967, 16.244], [1.705, 14.441, 15.571], [-6.703, 6.683, 15.865], [-3.551, 7.285, 15.74], [-7.226, 8.4, 18.158], [-3.958, 9.125, 18.108], [-6.246, 11.48, 18.175], [-10.391, 7.629, 18.316], [-0.772, 9.928, 18.175], [-2.953, 12.312, 18.161], [-5.374, 14.566, 18.317], [2.378, 10.698, 18.154], [0.163, 13.112, 18.152], [-2.039, 15.438, 18.318], [3.362, 13.822, 18.154], [1.068, 16.224, 18.175], [-1.699, 6.659, 18.162], [-8.971, 8.86, 20.764], [-5.78, 9.649, 20.764], [-8.059, 12.018, 20.764], [-0.31, 8.07, 20.764], [-2.589, 10.439, 20.764], [-4.868, 12.807, 20.764], [4.704, 15.176, 20.764], [0.602, 11.228, 20.764], [-1.678, 13.597, 20.764], [-3.957, 15.965, 20.764], [1.513, 14.386, 20.764], [-6.692, 6.491, 20.764], [-3.501, 7.281, 20.764], [-7.148, 8.333, 23.277], [-3.957, 9.123, 23.277], [-6.236, 11.492, 23.277], [-10.338, 7.544, 23.277], [-0.766, 9.912, 23.277], [-3.045, 12.281, 23.277], [-5.324, 14.65, 23.277], [2.425, 10.702, 23.277], [0.146, 13.071, 23.277], [-2.133, 15.439, 23.277], [3.337, 13.86, 23.277], [1.057, 16.229, 23.277], [-1.678, 6.754, 23.277]]}, "structure_relaxed_by_DFT": {"cell_angstrom": [[5.926, 10.264, 0.0], [-11.852, 0.0, 0.0], [0.0, 0.0, 28.777]], "elements": ["O", "O", "O", "O", "O", "O", "O", "O", "O", "Th", "Th", "Th", "Th", "Th", "Th", "Th", "Th", "Th", "O", "O", "O", "O", "O", "O", "O", "O", "O", "O", "O", "O", "O", "O", "O", "O", "O", "O", "Th", "Th", "Th", "Th", "Th", "Th", "Th", "Th", "Th", "O", "O", "O", "O", "O", "O", "O", "O", "O", "O", "O", "O", "O", "O", "O", "O", "O", "O", "Th", "Th", "Th", "Th", "Th", "Th", "Th", "Th", "Th", "O", "O", "O", "O", "O", "O", "O", "O", "O", "Hf", "Hf", "Hf", "Hf", "Hf", "Hf", "Hf", "Hf", "Hf", "Hf", "Hf", "Hf", "Hf", "Hf", "Hf", "Hf", "Hf", "Hf", "Hf", "Hf", "Hf", "Hf", "Hf", "Hf", "Hf", "Hf", "Hf", "Hf", "Hf", "Hf", "Hf", "Hf", "Hf", "Hf", "Hf", "Hf", "Hf", "Hf", "Hf", "Hf", "Hf", "Hf", "Hf", "Hf", "Hf", "Hf", "Hf", "Hf", "Hf", "Hf", "Hf", "Hf"], "positions_angstrom": [[-3.952, 2.282, 5.5], [-1.977, 5.703, 5.5], [-0.001, 9.124, 5.5], [-0.001, 2.282, 5.5], [1.974, 5.703, 5.5], [3.949, 9.124, 5.5], [-7.902, 2.282, 5.5], [-5.927, 5.703, 5.5], [-3.952, 9.124, 5.5], [-5.928, 1.142, 6.263], [-3.953, 4.563, 6.263], [-1.977, 7.984, 6.263], [-1.977, 1.142, 6.263], [-0.002, 4.563, 6.263], [1.973, 7.984, 6.263], [-9.878, 1.142, 6.263], [-7.903, 4.563, 6.263], [-5.928, 7.984, 6.263], [-7.902, -0.0, 7.082], [-5.927, 3.421, 7.082], [-3.952, 6.842, 7.082], [-3.952, -0.0, 7.082], [-1.977, 3.421, 7.082], [-0.001, 6.842, 7.082], [-0.001, -0.0, 7.082], [1.974, 3.421, 7.082], [3.949, 6.842, 7.082], [-5.926, 1.14, 8.637], [-3.951, 4.561, 8.637], [-1.975, 7.982, 8.637], [-1.975, 1.14, 8.637], [-0.0, 4.561, 8.637], [1.975, 7.982, 8.637], [-9.876, 1.14, 8.637], [-7.901, 4.561, 8.637], [-5.926, 7.982, 8.637], [-7.901, 0.0, 9.46], [-5.926, 3.421, 9.46], [-3.95, 6.842, 9.46], [-3.95, 0.0, 9.46], [-1.975, 3.421, 9.46], [0.0, 6.842, 9.46], [0.0, 0.0, 9.46], [1.975, 3.421, 9.46], [3.95, 6.842, 9.46], [-3.951, 2.281, 10.23], [-1.986, 5.714, 10.266], [-0.012, 9.132, 10.288], [-0.0, 2.266, 10.289], [1.975, 5.702, 10.381], [3.967, 9.126, 10.267], [-7.907, 2.265, 10.267], [-5.912, 5.709, 10.288], [-3.951, 9.123, 10.261], [-7.974, -0.016, 11.941], [-5.956, 3.409, 11.823], [-3.928, 6.913, 11.94], [-3.926, -0.02, 11.823], [-1.971, 3.452, 11.824], [-0.093, 6.897, 11.961], [-11.802, -0.054, 11.94], [-9.877, 3.314, 11.964], [-7.809, 6.895, 11.96], [-3.951, 2.28, 12.629], [-2.024, 5.638, 12.649], [0.068, 9.143, 12.726], [-0.052, 2.329, 12.727], [1.975, 5.701, 12.911], [3.92, 9.196, 12.649], [-7.822, 2.27, 12.65], [-5.943, 5.634, 12.725], [-3.952, 9.124, 12.708], [-5.868, 1.104, 13.371], [-4.013, 4.529, 13.37], [-2.257, 8.528, 14.338], [-1.973, 1.207, 13.371], [-0.15, 4.547, 13.454], [2.037, 8.121, 13.453], [-10.209, 0.627, 14.336], [-7.812, 4.44, 13.456], [-5.319, 7.954, 14.334], [-9.409, 8.714, 15.559], [-5.794, 9.672, 15.684], [-8.129, 11.79, 15.542], [-0.438, 7.99, 15.884], [-2.558, 10.444, 15.684], [-4.726, 12.734, 15.884], [5.053, 14.862, 15.561], [0.443, 11.409, 15.542], [-1.575, 14.054, 15.561], [-3.953, 15.965, 16.17], [1.76, 14.435, 15.54], [-6.694, 6.651, 15.882], [-3.505, 7.255, 15.684], [-7.239, 8.415, 18.086], [-3.953, 9.124, 18.009], [-6.262, 11.468, 18.122], [-10.349, 7.625, 18.248], [-0.768, 9.952, 18.123], [-2.922, 12.325, 18.085], [-5.382, 14.596, 18.248], [2.369, 10.7, 18.111], [0.178, 13.125, 18.111], [-2.051, 15.414, 18.248], [3.373, 13.81, 18.112], [1.098, 16.215, 18.121], [-1.695, 6.632, 18.086], [-8.967, 8.861, 20.657], [-5.776, 9.65, 20.657], [-8.055, 12.019, 20.657], [-0.306, 8.071, 20.657], [-2.585, 10.44, 20.657], [-4.864, 12.808, 20.657], [4.708, 15.177, 20.657], [0.606, 11.229, 20.657], [-1.674, 13.598, 20.657], [-3.953, 15.966, 20.657], [1.517, 14.387, 20.657], [-6.688, 6.492, 20.657], [-3.497, 7.282, 20.657], [-7.144, 8.334, 23.171], [-3.953, 9.124, 23.171], [-6.232, 11.492, 23.171], [-10.334, 7.545, 23.171], [-0.762, 9.913, 23.171], [-3.041, 12.282, 23.171], [-5.32, 14.65, 23.171], [2.429, 10.703, 23.171], [0.15, 13.072, 23.171], [-2.129, 15.44, 23.171], [3.341, 13.861, 23.171], [1.061, 16.23, 23.171], [-1.674, 6.755, 23.171]]}, "notes_on_the_results": {"warnings": ["The ceramic's top, from which the height is taken, is at its highest O, and 0.92 Å above the bare face's. Of the atoms in its outer 1 Å, 3 of 9 O have risen by 0.91 to 0.92 Å and 1 of 9 Th has risen by 0.25 Å. The rest have kept their heights within 0.1 Å."]}, "run_times": ["search of a film's placings with PET-MAD (133 atoms): 143 s on 16 vCPUs (AMD EPYC).", "r²SCAN+rVV10 relaxation of a slab, 5 runs (52 to 133 atoms): 55 to 1,564 s each on 16 vCPUs (AMD EPYC, Intel Xeon).", "r²SCAN+rVV10 levels of a slab (133 atoms): 212 s on 16 vCPUs (AMD EPYC)."]}